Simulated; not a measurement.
{"formula": "ZnBe2Cl6", "space_group": "C2/c", "property": "spin–orbit splittings at the band edges", "method": {"name": "r²SCAN with spin–orbit coupling", "program": "dft", "known_error": "In our tests on 11 semiconductors with no atom heavier than tellurium, r²SCAN's split-off energies were typically 5% under the measured ones (in Carrier and Wei, arXiv:cond-mat/0403409), while its gaps are usually too narrow, and its spin splittings have had only one test against measurement (Sakano et al., arXiv:1205.3005)."}, "notes": ["The bands, and so the gap, were made self-consistent with spin–orbit coupling, with no atom moved.", "The crystal has an inversion, which with time reversal keeps every level twofold, so no band's spins are split.", "Coordinates of k are in the reciprocal axes of the conventional cell.", "The remaining notes are on the crystal's structure and ground state.", "The gap of a halide in r²SCAN is typically 25 to 35% too narrow, by our tests."], "structure": {"cell": {"a": 12.336, "b": 12.627, "c": 5.787, "beta": 114.39}, "sites": [["Zn", "4e", 0, 0.2137, 0.25], ["Be", "8f", 0.2205, 0.4226, 0.331], ["Cl", "8f", 0.1064, 0.1064, 0.587], ["Cl", "8f", 0.12, 0.3034, 0.109], ["Cl", "8f", 0.1791, 0.4367, 0.6348]], "relaxed_in": "r²SCAN", "starting_structure": "a calculated one from the Alexandria database"}, "values": {"r²SCAN_gap_without_the_coupling_eV": 5.62, "r²SCAN_gap_with_the_coupling_eV": 5.62, "valence_top_at": "near k = (0.58, 0, −0.17)", "conduction_bottom_at": "Γ", "valence_spin_splitting_meV": 0, "valence_spin_splitting_coefficient_α_eV_Å": 0, "conduction_spin_splitting_meV": 0, "conduction_spin_splitting_coefficient_α_eV_Å": 0}, "ground_state": {"method": "r²SCAN", "program": "dft", "energy_above_hull_meV_per_atom": 15, "magnetic_order": "none"}, "notes_on_the_results": {"notes": ["Without the coupling, neither edge is a threefold level that lies clear of the other bands, so no split-off energy is given."]}, "run_times": {"this_property": ["r²SCAN+SOC single point with band energies (18 atoms, 24 k-points, with a search for the band edges over many further k-points): 29 s on 16 vCPUs (Intel Xeon)."]}}